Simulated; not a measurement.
{"film": "amorphous Ga–Zn oxide (Ga:Zn = 1:1)", "defect": "none", "method": "Plane-wave PAW DFT in VASP 6.6.1, with the potentials In_d, Ga_d_GW, Zn, O and H, at 450 eV, in a periodic amorphous cell of about 72 metal atoms, made self-consistent at the one k-point (¼, ¼, ¼). Each run begins with a rough one in PBEsol, which in a charged cell gives a BRMIX warning, as it starts from neutral atoms. Every run is a single point at a structure that r²SCAN relaxed in our DFT code, in a cell that a learned potential had quenched. r²SCAN and LAK are meta-GGAs, and HSE06 is a screened hybrid. A shift is a core electron's binding energy, as XPS sees it, less its element's mean in the perfect cell. An initial-state shift has no hole, and is that of the depth of r²SCAN's 1s level, for the metals too. A shift with the hole comes from the cost in total energy of taking an electron from one atom's O 1s, In 3d, Ga 2p or Zn 2p shell and out of the cell, while the valence electrons relax, without spin, and the atoms and the other core electrons are held. That cost less the 1s level's depth is set against its mean over eight O, or two atoms of that metal, drawn at random from the perfect cell, and the difference is added to the initial-state shift. So a cell's drawn atoms of one element have the same mean shift in every method, and the methods' agreement on the metals is partly by construction. The crystals were relaxed in r²SCAN in VASP, and then run likewise. In, Ga and Zn count as bonded to O within 2.65, 2.35 and 2.5 Å, and to H within 2.45, 2.2 and 2.25, and H to O within 1.3.", "film's_making": "The film is modelled by 8 cubic, periodic and stoichiometric cells of 162 atoms, with no surface and no hydrogen of their own. A learned potential cooled each from a melt, at 10 K/ps from 1,900 to 700 K, at no pressure. r²SCAN relaxed the cells to zero pressure, though a cube keeps a shear stress of about 1 GPa, and aged them: it put a vacancy (neutral, and +2) or a proton at each O, or a hydride beside each metal atom, relaxed, undid that and relaxed again, and kept any form that was over 0.04 eV lower with no O–O or metal–metal bond. A wider search can still find lower ones. A sputtered or ALD film isn't made so, and its structure may differ.", "known_errors": "An initial-state shift can have the wrong sign beside a defect: in our first 450 or so defects, r²SCAN's hole added 0.4 to 1.0 eV at a hydroxyl, and took 0.3 to 1.0 eV from a metal with trapped electrons, 0.2 ± 0.1 from a hydride's metal and 0.1 ± 0.2 from an O beside a vacancy. Beside a charged defect that was alone, with no free carriers, the shifts would be roughly 0.2 eV higher for each positive charge and lower for each negative one, which can be 100% of them, and that isn't added. The few drawn atoms leave the zero of the shifts with a hole unsure by about 0.04 eV, or 8% of a shift of 0.5 eV. In five defects' cells, a cutoff of 600 eV or four k-points moved r²SCAN's shifts by at most 0.01 eV, or 2% of their mean size. Between gases, such shifts were within about 5% of those of PySCF with all electrons, though each metal had only two or three gases. No larger cell was tried, and no second code has repeated a film.", "lab_check": "Against hydroxyls' measured O 1s shifts in eight crystalline hydroxides and oxyhydroxides, r²SCAN's were 14% (0.16 eV) off on average, mostly too small, which passes our bar of 25%. LAK's and HSE06's were 12% off. In amorphous InGaZnO₄, ZnGa₂O₄ and ZnAl₂O₄, seven separations of O 1s from a metal's line, less the same in that metal's own oxide, were 92% (0.23 eV) off in r²SCAN, which misses that bar, though the sources themselves scatter by 0.1 to 0.3 eV. The shifts of metal–metal bonds in GaSe and InSe had the right sign and were 33% too small, but are too few for a test. No shift at a vacancy or a hydride was checked.", "series": "XPS shifts: perfect cells of amorphous Ga–Zn oxide (Ga:Zn = 1:1)", "cell": {"name": "cell 2", "atoms": "Ga36 Zn36 O90", "side_Å": 12.53, "film's_density_g/cm³": 5.17}, "atoms": [{"line": "Ga 2p of atom 22", "neighbours": "O at 1.88, 1.91, 1.93, 2.01 and 2.02 Å; nearest metal Ga at 3.13 Å", "initial-state_shift_in_r²SCAN_eV": -0.12, "shift_with_the_hole_eV": {"r²SCAN": -0.12, "LAK": -0.12, "HSE06": -0.12}}, {"line": "Ga 2p of atom 27", "neighbours": "O at 1.83, 1.84, 1.84 and 1.92 Å; nearest metal Zn at 2.74 Å", "initial-state_shift_in_r²SCAN_eV": 0.05, "shift_with_the_hole_eV": {"r²SCAN": 0.05, "LAK": 0.04, "HSE06": 0.04}}, {"line": "Zn 2p of atom 63", "neighbours": "O at 1.89, 1.98, 2.01 and 2.12 Å; nearest metal Zn at 2.80 Å", "initial-state_shift_in_r²SCAN_eV": -0.03, "shift_with_the_hole_eV": {"r²SCAN": -0.1, "LAK": -0.09, "HSE06": -0.1}}, {"line": "Zn 2p of atom 68", "neighbours": "O at 1.97, 2.00, 2.04, 2.11 and 2.24 Å; nearest metal Ga at 2.86 Å", "initial-state_shift_in_r²SCAN_eV": -0.6, "shift_with_the_hole_eV": {"r²SCAN": -0.53, "LAK": -0.54, "HSE06": -0.53}}, {"line": "O 1s of atom 73", "neighbours_(and_how_many_O_each_metal_has)": "Zn at 1.96 Å (4 O), Zn at 1.98 Å (4 O), Zn at 2.02 Å (4 O), Zn at 2.09 Å (5 O)", "initial-state_shift_in_r²SCAN_eV": -0.32, "shift_with_the_hole_eV": {"r²SCAN": -0.54, "LAK": -0.57, "HSE06": -0.57}}, {"line": "O 1s of atom 105", "neighbours_(and_how_many_O_each_metal_has)": "Ga at 1.93 Å (5 O), Zn at 2.00 Å (5 O), Zn at 2.01 Å (4 O), Zn at 2.06 Å (4 O)", "initial-state_shift_in_r²SCAN_eV": -0.11, "shift_with_the_hole_eV": {"r²SCAN": -0.22, "LAK": -0.23, "HSE06": -0.23}}, {"line": "O 1s of atom 106", "neighbours_(and_how_many_O_each_metal_has)": "Ga at 1.85 Å (4 O), Ga at 1.94 Å (5 O), Ga at 2.01 Å (5 O)", "initial-state_shift_in_r²SCAN_eV": -0.06, "shift_with_the_hole_eV": {"r²SCAN": -0.03, "LAK": -0.01, "HSE06": 0.0}}, {"line": "O 1s of atom 117", "neighbours_(and_how_many_O_each_metal_has)": "Ga at 1.84 Å (4 O), Ga at 1.86 Å (4 O), Zn at 2.02 Å (4 O)", "initial-state_shift_in_r²SCAN_eV": 0.13, "shift_with_the_hole_eV": {"r²SCAN": 0.22, "LAK": 0.25, "HSE06": 0.24}}, {"line": "O 1s of atom 123", "neighbours_(and_how_many_O_each_metal_has)": "Ga at 1.87 Å (4 O), Ga at 1.90 Å (5 O), Zn at 1.96 Å (4 O)", "initial-state_shift_in_r²SCAN_eV": -0.48, "shift_with_the_hole_eV": {"r²SCAN": -0.47, "LAK": -0.48, "HSE06": -0.47}}, {"line": "O 1s of atom 130", "neighbours_(and_how_many_O_each_metal_has)": "Ga at 1.81 Å (4 O), Ga at 1.93 Å (5 O), Zn at 1.94 Å (4 O)", "initial-state_shift_in_r²SCAN_eV": -0.39, "shift_with_the_hole_eV": {"r²SCAN": -0.26, "LAK": -0.27, "HSE06": -0.26}}, {"line": "O 1s of atom 141", "neighbours_(and_how_many_O_each_metal_has)": "Ga at 1.80 Å (4 O), Zn at 1.94 Å (5 O), Zn at 1.96 Å (4 O)", "initial-state_shift_in_r²SCAN_eV": -0.35, "shift_with_the_hole_eV": {"r²SCAN": -0.32, "LAK": -0.33, "HSE06": -0.33}}, {"line": "O 1s of atom 147", "neighbours_(and_how_many_O_each_metal_has)": "Ga at 1.80 Å (4 O), Zn at 1.88 Å (4 O), Zn at 2.03 Å (4 O)", "initial-state_shift_in_r²SCAN_eV": -0.28, "shift_with_the_hole_eV": {"r²SCAN": -0.23, "LAK": -0.21, "HSE06": -0.23}}], "initial-state_shifts_of_all_its_atoms_in_r²SCAN_eV": {"Ga": {"atoms": 36, "standard_deviation": 0.22, "least": -0.4, "most": 0.47, "mean_by_neighbours,_where_three_or_more_have_them": {"the 27 with 4 O": 0.0, "the 9 with 5 O": 0.01}}, "Zn": {"atoms": 36, "standard_deviation": 0.32, "least": -0.6, "most": 0.7, "mean_by_neighbours,_where_three_or_more_have_them": {"the 30 with 4 O": 0.0, "the 5 with 5 O": -0.16}}, "O": {"atoms": 90, "standard_deviation": 0.38, "least": -0.78, "most": 0.87, "mean_by_neighbours,_where_three_or_more_have_them": {"the 29 with Ga2Zn": -0.03, "the 11 with Ga2Zn2": 0.35, "the 11 with Ga3": 0.29, "the 18 with GaZn2": -0.39, "the 12 with GaZn3": 0.08, "the 5 with Zn4": -0.07}}}, "mean_binding_energy_of_O_1s_less_a_metal_line's,_less_the_same_in_its_crystalline_oxide_eV": {"Ga 2p, against β-Ga₂O₃": {"r²SCAN": -0.14, "LAK": -0.15, "HSE06": -0.16}, "Zn 2p, against ZnO": {"r²SCAN": -0.25, "LAK": -0.26, "HSE06": -0.22}}, "mean_seconds_for_one_hole_on_16_vCPUs,_with_the_last_two_starting_from_r²SCAN's_orbitals": {"the start in PBEsol": 234, "r²SCAN": 263, "LAK": 277, "HSE06": 2284}, "run_times": ["r²SCAN ground state, with core levels and field gradients, in VASP (162 atoms): 400 s on 16 vCPUs (Intel Xeon).", "single points with a core hole in r²SCAN, then LAK, then HSE06, in VASP, 12 runs (162 atoms): 1,832 to 4,273 s each on 16 vCPUs (AMD EPYC, Intel Xeon).", "LAK ground state, with core levels and field gradients, in VASP (162 atoms): 536 s on 16 vCPUs (Intel Xeon).", "HSE06 ground state, with core levels and field gradients, in VASP (162 atoms): 2,630 s on 16 vCPUs (AMD EPYC)."]}